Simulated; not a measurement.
{"formula": "YbCr2Si2", "space_group": "I4/mmm", "property": "optical response and colour of a metal", "method": {"name": "r²SCAN", "program": "dft", "known_error": "In our tests on 21 metals, its reflectance near 633 nm missed the measured one by 4 percentage points in the median, but by 19 to 28 in copper, TiN and AuAl₂, and in an earlier test by 38 in VN."}, "notes": ["The spectrum is that of independent particles, without local fields or spin–orbit coupling. The free electrons' damping isn't calculated, but taken as 0.1 eV. The transitions between bands are smeared by 0.1 eV, and their lifetimes, which would smooth peaks and dips, are left out.", "A reflectance is a flat surface's at normal incidence, and the colour is that of its mirror reflection in daylight. They and ε are means over polarisations. The film is free-standing and has that mean ε, and the sunlight is AM1.5G. The sphere is far smaller than the wavelength, and a value for a range is a mean over photon energy. The dip is the lowest clear local minimum from 390 to 750 nm, and its place is only rough.", "These are the figures of the magnetic order that is given, and can change much with that order. The plasma energy and colour can be far off if the moments are false. Correlation, which makes the electrons of a narrow f band heavier, is left out, so the real plasma energies are probably lower. r²SCAN misplaces the f levels of Yb, so the transitions from or to them are unreliable.", "The lowest plasmon is taken as the first energy at which ε₁ rises through zero with an ε₂ under 2, or under 5 if that zero is sharp. The strongest peak of energy loss can lie far higher. Over 8 eV ε₁ often grazes zero, so the plasmon can be many eV wide, and another zero could have counted. Its energy hasn't been tested against measurement.", "The remaining notes are on the crystal's structure and ground state.", "r²SCAN binds trivalent Yb too weakly, by about 0.6 eV for each Yb atom beyond its usual error, and divalent YbCl₂ by 0.4, in our tests against measurement. It also puts Yb's filled 4f levels too high, which narrows the gap of a compound of divalent Yb or closes it.", "r²SCAN can give a metal moments that are too large, or that the real one lacks, and can choose the wrong order.", "r²SCAN's large moments on Cr made several metals' volumes over 5% too large in our tests."], "caution": "The crystal's structure or ground state is in some doubt; see the notes after the results.", "structure": {"cell": {"a": 3.955, "c": 10.826}, "sites": [["Yb", "2a", 0, 0, 0], ["Cr", "4d", 0, 0.5, 0.25], ["Si", "4e", 0, 0, 0.3908]], "relaxed_in": "r²SCAN", "starting_structure": "a calculated one from the Materials Project"}, "values": {"unscreened_plasma_energy_of_free_electrons_eV": 3.19, "least_unscreened_plasma_energy_over_polarisations_eV": 2.53, "polarisation_of_plasmon_and_onset": "across c", "lowest_plasmon_eV": 16.99, "interband_onset_eV": null, "reflectance_percent": {"450 nm": 42, "550 nm": 49, "633 nm": 49, "650 nm": 49}, "permittivity_at_633_nm": {"ε1": 6.7, "ε2": 19}, "dip_in_reflectance": {"wavelength_nm": 440, "reflectance_percent": 42}, "interband_ε2": {"0.5 eV": 41, "0.75 eV": 26, "1 eV": 18, "1.25 eV": 13, "1.5 eV": 14, "2 eV": 19, "3 eV": 14, "5 eV": 6.4}, "colour_CIELAB": {"L*": 75, "a*": -1, "b*": 6, "C*": 7}, "sunlight_absorbed_by_an_opaque_piece_percent": 51, "daylight_through_a_10_nm_film_percent": 26, "width_of_hyperbolic_range_eV": 0.0, "absorption_of_a_small_sphere_in_water_um2_per_um3": {"400 to 700 nm": 14, "700 to 1350 nm": 6.4}, "mean_interband_ε2_from_800_to_2500_nm": 21}, "ground_state": {"method": "r²SCAN", "program": "dft", "energy_above_hull_meV_per_atom": 0, "magnetic_order": "ferrimagnetic"}, "notes_on_the_results": {"notes": ["The free electrons' plasma energy is 3.19 eV (3.5 across c and 2.5 along c). The plasmon is given for light polarised across c, where the crystal conducts best. That polarisation's ε₁ first rises through zero at 1.12 eV, but with an ε₂ of 13 that is too damped to count as a plasmon. The lowest zero that is sharp, or has little loss, is the plasmon at 16.99 eV.", "Up to 8 eV, the mean ε₂ of the transitions between bands has local peaks of 19 at 2.0 eV and 16 at 3.1 eV. For light polarised across c, the ε₂ of the transitions between bands is already over 1 at 0.3 eV, the lowest energy that is looked at, so no onset is given. A clear window, in which it stays under 1 just above the plasmon, is looked for only where the plasmon lies under 5 eV.", "At 633 nm, depending on the polarisation, it reflects 50% across c and 47% along c, a contrast of 3 points.", "Between 0.5 and 5 eV, a small sphere of it in water absorbs with its most prominent peak at 1.12 eV, where its cross-section for each volume is 7.7 μm² per μm³ and ε is −0.21 + 13i for the polarisation that absorbs most. By 5 eV that cross-section has risen further, to 67. The sphere's plasmon needs ε₁ near −3.5 and a small ε₂.", "From 4.79 eV to 5.85 eV, ε₁ is negative for one polarisation and positive for another, and that is the widest of several such stretches. But to count as hyperbolic it has to be larger in size than ε₂ in both, and no such range is 0.05 eV wide. Within that stretch it comes nearest at 5.24 eV, where ε is 1.8 + 6.4i across c and −2.1 + 6.9i along c.", "The remaining notes are on the crystal's structure and ground state.", "Spin–orbit coupling takes the ground state's density of states at the Fermi level from 0.98 to 1.57 per eV per atom. So large a change may come from a sharp peak, and is then unreliable."]}, "run_times": {"this_property": ["r²SCAN single point with independent-particle optics (5 atoms, 972 k-points, 41 empty bands, spin-polarised): 11 min on 4 vCPUs (AMD EPYC)."]}}